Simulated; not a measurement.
{"formula": "Li2CN2", "space_group": "I4/mmm", "property": "point defect", "of": {"defect": "Mg on Li's site"}, "method": {"name": "r²SCAN supercell at one k-point, searched from several starting structures in PBEsol, corrected for its size, and set against HSE06's band edges", "program": "VASP 6.6.1, with our DFT code for the band edges and the permittivity, and pydefect 0.10.1 for the correction"}, "notes": ["Charges from +1 to −1 were calculated, in a supercell of 80 atoms whose images lie 10.3 Å apart. There, at one mean-value k-point, away from Γ, VASP relaxed ten defect structures with PBEsol, and then, with r²SCAN, the best at each charge that the defect held. A relaxation stops, often at its first step in the second functional, once it is predicted to gain under 4 meV more in the first or 8 meV in the second, and that gain is counted. One that runs out of steps may have up to 50 meV left. The size correction (after Kumagai and Oba) uses a static permittivity of 4.0 to 7.0 by axis.", "The remaining notes are on the crystal's structure and ground state.", "The gap in r²SCAN is typically 20 to 30% too narrow, by our tests."], "caution": "Some of these results are doubtful; see the notes after them.", "values": {"host_band_gap_eV": 4.89, "stable_charges": [1, 0], "further_charges_may_be_stable": true, "transition_levels": [{"charges": "+1/0", "above_valence_band_eV": null, "below_conduction_band_eV": null}], "formation_energy_with_fermi_level_at_valence_band_top_eV": {"+1": -2.0, "0": null, "-1": 6.64}, "formation_energy_with_fermi_level_in_mid_gap_eV": 0.45, "growth_for_these_energies": {"favours_the_defect": "most", "chemical_potentials_from_elements_at_0_K_eV": {"Mg": -0.8, "Li": -0.8}, "in_equilibrium_with": ["elemental C", "solid Mg₃N₂ from the Materials Project", "solid MgCN₂ from the Materials Project"]}, "unpaired_electrons": {"+1": 0, "0": 1}}, "structure": {"cell": {"a": 3.656, "c": 8.705}, "sites": [["Li", "4d", 0, 0.5, 0.25], ["C", "2a", 0, 0, 0], ["N", "4e", 0, 0, 0.141]], "relaxed_in": "r²SCAN", "starting_structure": "a measured one from the Crystallography Open Database"}, "ground_state": {"method": "r²SCAN", "program": "our DFT code", "energy_above_hull_meV_per_atom": 0, "magnetic_order": "none"}, "notes_on_the_results": {"notes": ["Aligned by the mean electrostatic potential, HSE06's valence-band top lies 0.53 eV below r²SCAN's, and its conduction-band bottom 0.29 eV above r²SCAN's, whose gap is 4.07 eV with the supercell's settings. Unless it is said below, a deep level stays put while those edges move, so its depth changes by that edge's shift.", "It isn't known whether the defect can turn negative.", "At a charge of +1, it has 4 N at 2.04 Å, where Li had 4 N at 2.06 Å. At a charge of 0 the defect has the localised electron. 29% of its orbital is on one N, with 28% on another N and 27% on one C nearby. The first N's bond to C, of 1.22 Å, lengthens by 0.06 Å, and its 4 bonds to Li, of 2.08 Å, shorten by 0.08 Å. At one C, the angle between its two bonds closes from 180° to 141°.", "At a charge of −1 it or the atoms near it can rearrange, but the best such structure that was found misses being stable by 0.60 eV where it comes nearest: it has 4 N at 2.02 to 2.15 Å and 1 C at 2.17 Å, where Li had 4 N at 2.06 Å, and lies 0.4 Å off the site.", "The following capture's numbers are only for information, and aren't settled, since the energy of one of its two charges isn't. At a charge of 0 the defect can capture a hole from the valence-band top, which frees 3.14 eV. The atoms then move, by 2.4 amu^½ Å in mass-weighted distance, and give 2.48 eV to phonons, so the emission peaks at 0.66 eV. Of that relaxation, 0.34 eV is the correction for the cell's size, mostly for the ions' polarisation beyond it. The motion and its forces are only those within the cell. By the forces that set off that motion, the phonons' mean energy is 95 meV, and so the Huang–Rhys factor is 26. That makes the band 1.15 eV wide at half its height in the cold, and 1.17 eV at 300 K. The two states' parabolas cross 0.04 eV up, which is the classical barrier to capture without light. Any error in HSE06's gap passes into these energies.", "At a charge of 0 the electron is loosely trapped. In our tests such ones came out up to 1.1 eV deeper than in HSE06, so that charge's energy and levels aren't settled.", "These numbers aren't settled, and are only for information. With the Fermi level at the valence-band top, the formation energy came out at 1.15 eV at a charge of 0. A localised carrier's energy is from an orbital of the distorted cell without it, and moves with its band edge from r²SCAN to HSE06. Counted from the valence-band top, the runs put the level (+1/0) at 3.14 eV.", "N₂ is taken as no richer than at 1000 K and 1 bar, and all else is at 0 K. With the Fermi level less than 2.00 eV above the valence-band top its energy is below zero, so it would form until it had pushed the Fermi level back.", "Only the nearest neighbours are listed, so longer bonds may be left out. HSE06 often makes so wide a gap too narrow, by a few tenths of an eV or, in the widest, by over 2 eV, so levels may lie further from one edge or both than is given, and one just inside the true gap may be missed. The edges' error also passes into the formation energies of charged states, and of those with a shallow or localised carrier.", "The remaining notes are on the crystal's structure and ground state.", "Learned potentials relaxed some other structures of this formula and put them higher, and DFT didn't calculate them, so one may still be lower."], "on_the_method": {"known_error": "Twenty donors' levels were 0.15 eV from measured ones on average, but the seven deeper than 0.1 eV were 0.4 off and the worst 1.4; formation energies were 0.5 eV off for Schottky and Frenkel pairs, nearly all in halides, and a like calculation of neutral oxygen vacancies was 0.8 eV off."}}, "run_times": {"this_property": ["Our DFT code, r²SCAN single point (5 atoms, 147 k-points): 4 s on 4 vCPUs (AMD EPYC).", "Our DFT code, HSE06 single point with band energies (5 atoms, 75 k-points, bands at 1 k-point): 4 s on 16 vCPUs (AMD EPYC).", "Our DFT code, r²SCAN single point with band energies (5 atoms, 432 k-points, bands at 4 k-points): 5 s on 4 vCPUs (AMD EPYC).", "Our DFT code, r²SCAN DFPT Γ-point phonons, permittivity and Born charges with their ground state (5 atoms, 147 k-points, further k-points of its own for the field's response): 12 s on 4 vCPUs (AMD EPYC).", "pydefect, finite-size charge corrections, 12 runs: 3 to 4 s each on 4 vCPUs (AMD EPYC), summing to 39 s.", "Its runs, timed or not, include those on the perfect crystal, and any on an element, but not those behind its hull of competing phases."]}}